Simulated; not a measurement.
{"formula": "CrTcO4Cl", "space_group": "P-1", "property": "relaxed structure and formation energy", "method": {"name": "r²SCAN+U (U = 1 eV on Cr)", "program": "dft", "known_error": "On oxides and halides with a U in our tests, it missed measured formation enthalpies by 0.03 eV per atom and volumes by 1% on average. Its competing phases and elements may have used any of our builds. Put on one zero, their energies agreed within 0.13 meV per atom in nine of ten, but about one magnetic run in fifty ended in another state."}, "notes": ["A learned potential took the relaxation's first steps, and DFT finished it. No distortion of lower symmetry was looked for, except any that an order of spins or orbitals brings, so the crystal may be unstable against one.", "The hull is built from a list of measured and predicted phases of these elements, in the same method. Most of those were relaxed by a learned potential and then loosely by DFT, which in a few left the potential's cell as it was.", "The energies of the metals with a U, and of O₂, F₂ and Cl₂, each have a shift that is fitted to measured formation enthalpies.", "The density takes Tc's mass number as 98.", "A label such as O1 counts that element's sites, in the structure's order.", "The formation energy is relative to Cr's fitted energy, hcp Tc, O₂'s fitted energy and Cl₂'s fitted energy.", "Our list of phases has no other structure of this formula, so none was compared.", "Technetium has no stable isotope, so this crystal is radioactive.", "Its gap is called direct or indirect in the zone of the magnetic cell, which is twice as large as the crystal's primitive cell and folds its bands.", "r²SCAN+U can choose the wrong magnetic order, or give one to a crystal that really has none."], "caution": "Some of these results are doubtful; see the notes after them.", "values": {"formation_energy_eV_per_atom": -1.676, "energy_above_hull_meV_per_atom": 78, "band_gap_eV": 0.54, "gap_is_direct": false, "least_direct_gap_eV": 0.66, "density_g_per_cm3": 3.84, "volume_Å3_per_atom": 15.42, "magnetic_order": "antiferromagnetic", "kind_of_order_is_decided_in_this_method": true, "net_moment_μB_per_formula_unit": 0.0, "dimensions_of_bonding": 3, "is_polar": false, "nearest_neighbours_Å": {"Tc–O": 1.75, "Cr–O": 1.94, "Cr–Cl": 2.35}, "neighbours": {"Cr": "4 O at 1.94 to 1.98 Å and 2 Cl at 2.35 and 2.39 Å [CrO₄Cl₂ octahedron, angles 84 to 96°]", "Tc": "4 O (2 at 1.75, 1 at 1.76 and 1 at 1.78 Å) [TcO₄ tetrahedron, angles 105 to 117°]", "O1, O2, O3 and O4": "1 Tc at 1.75 to 1.78 Å and 1 Cr at 1.94 to 1.98 Å (Tc–O–Cr 133 to 156°)", "Cl": "2 Cr at 2.35 and 2.39 Å (96° apart)"}, "shortest_distances_of_other_pairs_Å": {"Cr–Tc": 3.42, "Cr–Cr": 3.53}, "lowest_mixture_of_other_formulas": [{"formula": "CrTcO4", "space_group": "I4_1md", "share_of_atoms": 0.343, "formation_energy_eV_per_atom": -1.988, "structure_is_from": "our own calculations"}, {"formula": "TcO3Cl", "space_group": "P2_1/c", "share_of_atoms": 0.286, "formation_energy_eV_per_atom": -1.34, "structure_is_by_analogy": true}, {"formula": "Cr2TcO6", "space_group": "P4_2/mnm", "share_of_atoms": 0.257, "formation_energy_eV_per_atom": -2.047, "structure_is_from": "our own calculations"}, {"formula": "CrCl3", "space_group": "R-3", "share_of_atoms": 0.114, "formation_energy_eV_per_atom": -1.42, "structure_is_from": "the Materials Project"}], "energy_above_that_mixture_meV_per_atom": 78}, "structure": {"cell": {"a": 5.279, "b": 5.604, "c": 8.094, "alpha": 105.69, "beta": 98.99, "gamma": 105.11}, "sites": [["Cr", "2i", 0.0726, 0.1989, 0.2229], ["Tc", "2i", 0.3017, 0.3457, 0.6707], ["O", "2i", 0.0709, 0.5233, 0.678], ["O", "2i", 0.2106, 0.0586, 0.7254], ["O", "2i", 0.3171, 0.2421, 0.4457], ["O", "2i", 0.3865, 0.4456, 0.1873], ["Cl", "2i", 0.1967, 0.8519, 0.0582]], "relaxed_in": "r²SCAN+U (U = 1 eV on Cr)", "before_relaxation": {"source": "a calculated one from the Alexandria database", "space_group": "C2/m", "cell": {"a": 9.406, "b": 7.486, "c": 9.136, "beta": 120.57}, "sites": [["Cr", "4i", 0.1771, 0, 0.2041], ["Tc", "4i", 0.3712, 0, 0.6749], ["O", "4i", 0.2292, 0, 0.4548], ["O", "4i", 0.4264, 0, 0.2888], ["O", "8j", 0.1615, 0.3123, 0.2351], ["Cl", "4i", 0.1181, 0, 0.9153]]}}, "notes_on_the_results": {"notes": ["The crystal's relaxation began in space group C2/m with 14 atoms in the primitive cell, and didn't keep that symmetry.", "Through its 4 O and 2 Cl, Cr shares an edge with 1 Cr, and corners with 4 Tc. Through its 4 O, Tc shares corners with 4 Cr.", "Occupations of the d shells' natural orbitals, out of 1 for each spin, with U = 1 eV on Cr: Cr, majority 0.97, 0.96, 0.95, 0.37, 0.33 and minority 0.23, 0.22, 0.11, 0.09, 0.08.", "The crystal has moments on Tc, which has no U, and in our tests on such compounds the gap in r²SCAN+U was typically a third of HSE06's."]}, "run_times": {"relaxation_and_ground_state": ["The learned potential PET-OMat, first guess at the structure, which DFT may not use (14 atoms): 11 s on 4 vCPUs (Intel Xeon).", "r²SCAN+U single point, 3 runs (14 atoms): from 13 s (36 k-points, spin-polarised) to 25 s (128 k-points, light settings) on 4 vCPUs (Intel Xeon), summing to 52 s.", "r²SCAN+U single point, 27 runs (spin-polarised): from 9 s (14 atoms, 128 k-points, light settings) to 77 s (28 atoms, 216 k-points) on 16 vCPUs (Intel Xeon), summing to 11 min.", "r²SCAN+U search for the lowest filling of the orbitals (14 atoms, 12 k-points, spin-polarised, light settings): 40 s on 4 vCPUs (Intel Xeon).", "r²SCAN+U relaxation, 10 runs (spin-polarised): from 19 s (14 atoms, 180 k-points, 2 steps) to 1.8 min (28 atoms, 60 k-points, 14 steps) on 16 vCPUs, summing to 8.0 min.", "r²SCAN+U single point, 13 runs (spin-polarised, light settings): from 18 s (28 atoms, 64 k-points) to 1.8 min (14 atoms, 128 k-points) on 16 vCPUs, summing to 9.3 min.", "r²SCAN+U single point with band energies, 2 runs (28 atoms, 216 k-points, spin-polarised): 70 s (bands at 180 k-points) and 2.1 min (bands at 44 k-points) on 16 vCPUs (Intel Xeon).", "Together these used 8.6 vCPU-hours."]}}